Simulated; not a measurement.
{"material": "amorphous Hf₀.₆Si₀.₄O₁.₂₂N₀.₅₂ on monolayer WSe₂", "family": "amorphous insulators on monolayer channels", "design": {"channel": "WSe2", "host": "Hf", "guest": "Si", "share": 0.4, "nitrogen": 0.3}, "what": "one periodic stack of amorphous Hf₀.₆Si₀.₄O₁.₂₂N₀.₅₂ and monolayer WSe₂, with two interfaces", "formula": "Hf29W12H8N26O61Se24Si19", "method": "A stack is periodic, with one perfect trigonal prismatic sheet of 12 formula units between the two faces of a film of the insulator. The film was melted and quenched alone by the learned potential PET-MAD, with every mass set to 25 u, and four hydrogens on each face, which extra anions balance (two H₂O in an oxide). Restraints kept it within 21 Å, the anions apart, and each hydrogen on an anion near its face. That potential, with D3's dispersion, laid the sheet on the film and set the stack's height. Then r²SCAN+rVV10 relaxed its atoms for up to about eight steps at Γ, and r²SCAN at one other k-point lined up the sheet and the film's middle by the potentials at their atoms. The insulator's edges are medians over 6 cells of the glass alone, which PET-MAD quenched and r²SCAN relaxed. They are from PBE0 with 1/ε∞ of exact exchange, in one snapshot of PET-MAD's zero-point and 300 K vibrations. The sheet is cut from the 2H crystal, as r²SCAN+rVV10 relaxes that. Its edges are the free sheet's in HSE06, each moved as spin–orbit coupling moves r²SCAN's. The code is our DFT code, but for the crystal, the spin–orbit shifts and the glass's ε∞, which are VASP's.", "check_against_measurements": {"summary": "This method failed its check, against 20 barriers for holes by photoemission on MoS₂ and WS₂ of one or more layers. A change of insulator was 1.31 eV off (root mean square), where 0.5 was allowed and predicting no change gives 1.28. The values were 1.0 eV off, and the worst, one each of TiO₂ and ZnO, 2.5 eV. Three changes of channel on silica were 0.95 eV off, against 0.57. Six conduction edges by internal photoemission were from 0.4 eV too low to 1.4 eV too high. These figures are from before hydrogen was tethered to the anions in the melt. The channel's gap, which the barrier for electrons subtracts, is unchecked, as are the density, the permittivity and the bonds.", "properties": {}}, "caveats": ["The barriers rest on the dipoles of the film's faces, which the potential and the assumed amount of hydrogen set, and the standard errors leave that out. The potential feels no long-range field, and nothing keeps a film unpolarised. So a stack's barriers are for the film's middle, between faces whose own can differ by 2 eV. An insulator that is grown on a sheet may meet it quite differently, and its screening of the sheet's gap isn't included.", "A stack has a gap if r²SCAN gives it over 0.3 eV at its one k-point. The others are averaged in, and the mean is unsound if they are the majority.", "By our own rule, a cell is partly crystallised if its cations' strongest Bragg peak is over half a perfect crystal's. Glassy ones have 0.15 to 0.4 of it, and some lie between.", "The hybrid's gaps of these glasses can miss those of real films by about 2 eV either way. Silica's is 9.9 eV against a measured 8.9 (Afanas'ev and Stesmans, 2000).", "The quick quench leaves defects in some films, such as molecules of water, or silicon with under four anions."], "this_stack": {"electron_barrier_ev": 1.417, "hole_barrier_ev": 1.987, "r2scan_gap_at_one_k_point_ev": 2.311}, "mean_of_all_stacks": {"electron_barrier_ev": 1.407, "hole_barrier_ev": 1.985, "percent_with_a_gap": 100.0}, "partly_crystallised": false, "strongest_bragg_peak_of_the_cations": 0.236, "closest_pair_across_without_hydrogen": {"atoms": "Se–O", "angstrom": 3.33}, "hydrogens_on_no_anion": 0, "quench_ps": 14.4, "structure_from_learned_potential": {"lattice_angstrom": [[11.424, 0.0, 0.0], [-5.712, 9.894, 0.0], [0.0, 0.0, 27.122]], "sites_fractional": [["W", 0.157, 0.6545, 0.0578], ["Se", 0.8234, 0.3219, 0.9956], ["Se", 0.8254, 0.3223, 0.1184], ["W", 0.3244, 0.9892, 0.0582], ["Se", 0.9915, 0.6553, 0.9961], ["Se", 0.9906, 0.6553, 0.1188], ["W", 0.1593, 0.1557, 0.0565], ["Se", 0.8237, 0.8207, 0.9964], ["Se", 0.8246, 0.8228, 0.1184], ["W", 0.3247, 0.489, 0.0572], ["Se", 0.9911, 0.1551, 0.9954], ["Se", 0.9914, 0.1558, 0.1162], ["W", 0.4917, 0.8221, 0.0579], ["Se", 0.1588, 0.49, 0.9956], ["Se", 0.1571, 0.4875, 0.1186], ["W", 0.4914, 0.3222, 0.0575], ["Se", 0.1586, 0.9879, 0.9959], ["Se", 0.1571, 0.9895, 0.1187], ["W", 0.6571, 0.6548, 0.0576], ["Se", 0.326, 0.323, 0.9957], ["Se", 0.3239, 0.3218, 0.1184], ["W", 0.8229, 0.9879, 0.0568], ["Se", 0.4915, 0.6559, 0.9962], ["Se", 0.4908, 0.6549, 0.119], ["W", 0.6576, 0.1553, 0.0575], ["Se", 0.3241, 0.8219, 0.9977], ["Se", 0.3242, 0.8217, 0.1193], ["W", 0.8244, 0.4887, 0.0573], ["Se", 0.4904, 0.1546, 0.9968], ["Se", 0.4918, 0.1562, 0.1191], ["W", 0.9915, 0.822, 0.0574], ["Se", 0.6577, 0.4885, 0.996], ["Se", 0.6581, 0.4888, 0.1188], ["W", 0.9913, 0.3236, 0.0564], ["Se", 0.6566, 0.9885, 0.9959], ["Se", 0.6587, 0.9894, 0.1188], ["O", 0.4562, 0.4317, 0.453], ["O", 0.0182, 0.1879, 0.5627], ["O", 0.0838, 0.8588, 0.6613], ["Hf", 0.8311, 0.5185, 0.7221], ["O", 0.4081, 0.9666, 0.4628], ["N", 0.5013, 0.7476, 0.6247], ["O", 0.5377, 0.3109, 0.5852], ["Hf", 0.6383, 0.492, 0.6302], ["Hf", 0.0657, 0.5814, 0.4217], ["Hf", 0.4753, 0.9836, 0.7446], ["O", 0.2894, 0.1179, 0.8238], ["Si", 0.209, 0.5677, 0.5698], ["O", 0.9498, 0.4753, 0.3606], ["N", 0.7984, 0.5674, 0.5699], ["Si", 0.535, 0.4705, 0.7789], ["O", 0.0577, 0.2316, 0.6568], ["O", 0.3461, 0.8776, 0.8812], ["O", 0.4168, 0.6219, 0.4311], ["O", 0.2466, 0.7138, 0.5959], ["O", 0.7618, 0.5331, 0.433], ["Hf", 0.3597, 0.6667, 0.3625], ["Hf", 0.6076, 0.6456, 0.4353], ["Hf", 0.7253, 0.7536, 0.3362], ["O", 0.0115, 0.1818, 0.2323], ["N", 0.4832, 0.831, 0.7899], ["N", 0.1311, 0.5825, 0.8444], ["Hf", 0.1639, 0.7457, 0.7062], ["Hf", 0.2534, 0.0288, 0.6463], ["O", 0.3869, 0.1663, 0.4068], ["O", 0.3379, 0.9954, 0.5809], ["Hf", 0.4877, 0.3888, 0.5257], ["Si", 0.4556, 0.2061, 0.8289], ["O", 0.894, 0.7998, 0.5077], ["Si", 0.437, 0.5781, 0.6208], ["O", 0.9218, 0.921, 0.7078], ["N", 0.611, 0.3175, 0.4847], ["Hf", 0.6945, 0.81, 0.6476], ["Hf", 0.8114, 0.4722, 0.4968], ["N", 0.5396, 0.9308, 0.5413], ["O", 0.1973, 0.9444, 0.4049], ["O", 0.2714, 0.7355, 0.4121], ["O", 0.4593, 0.9993, 0.3678], ["N", 0.6235, 0.821, 0.4732], ["O", 0.5015, 0.1827, 0.8828], ["Hf", 0.9378, 0.2774, 0.5186], ["Hf", 0.2715, 0.4435, 0.4699], ["O", 0.6537, 0.597, 0.5035], ["N", 0.0071, 0.2591, 0.3491], ["Hf", 0.4285, 0.8721, 0.6095], ["O", 0.5122, 0.5447, 0.6661], ["O", 0.5071, 0.3686, 0.8259], ["O", 0.0513, 0.354, 0.791], ["O", 0.8171, 0.6631, 0.3051], ["O", 0.005, 0.6523, 0.4787], ["N", 0.7162, 0.3787, 0.6636], ["N", 0.0172, 0.0286, 0.4493], ["Si", 0.8119, 0.9485, 0.7396], ["N", 0.7514, 0.8298, 0.5677], ["O", 0.003, 0.5755, 0.6674], ["Hf", 0.167, 0.1101, 0.3986], ["N", 0.7767, 0.8781, 0.7981], ["O", 0.065, 0.0488, 0.3327], ["Si", 0.0197, 0.2087, 0.7733], ["O", 0.0815, 0.3063, 0.4744], ["N", 0.2867, 0.6077, 0.5121], ["O", 0.2426, 0.3099, 0.3933], ["O", 0.6879, 0.3373, 0.3661], ["O", 0.9085, 0.3912, 0.4586], ["N", 0.5684, 0.7797, 0.3638], ["Hf", 0.562, 0.3517, 0.4154], ["O", 0.1727, 0.484, 0.4058], ["O", 0.0462, 0.931, 0.7999], ["Si", 0.9331, 0.7933, 0.689], ["N", 0.7546, 0.1493, 0.3052], ["O", 0.8022, 0.0133, 0.6426], ["O", 0.1767, 0.6144, 0.753], ["O", 0.4197, 0.3647, 0.7406], ["O", 0.1434, 0.9355, 0.5036], ["N", 0.3468, 0.9116, 0.6783], ["N", 0.8876, 0.1216, 0.733], ["Hf", 0.8281, 0.2653, 0.3656], ["N", 0.8217, 0.0501, 0.5067], ["Si", 0.7698, 0.6962, 0.5438], ["Si", 0.598, 0.7774, 0.7774], ["O", 0.5028, 0.1395, 0.786], ["O", 0.6804, 0.5116, 0.757], ["Hf", 0.8018, 0.9665, 0.4352], ["N", 0.789, 0.6793, 0.6623], ["Hf", 0.8996, 0.4633, 0.6096], ["Hf", 0.9188, 0.1207, 0.2937], ["Si", 0.2041, 0.9955, 0.7852], ["Hf", 0.4193, 0.7892, 0.4762], ["N", 0.0367, 0.4586, 0.564], ["Si", 0.9012, 0.1549, 0.6696], ["Si", 0.9298, 0.9523, 0.828], ["O", 0.2942, 0.3437, 0.5307], ["O", 0.9283, 0.9069, 0.8845], ["O", 0.7786, 0.9253, 0.3012], ["Si", 0.2515, 0.038, 0.5416], ["Si", 0.6777, 0.9079, 0.5294], ["O", 0.5331, 0.6122, 0.7889], ["Hf", 0.0048, 0.8184, 0.4449], ["O", 0.38, 0.165, 0.5162], ["Si", 0.0619, 0.4988, 0.7913], ["O", 0.2487, 0.08, 0.7295], ["Si", 0.1647, 0.3772, 0.3626], ["O", 0.5863, 0.1168, 0.616], ["N", 0.271, 0.4877, 0.6085], ["O", 0.0021, 0.7017, 0.3871], ["O", 0.734, 0.0734, 0.3992], ["N", 0.1594, 0.0702, 0.5834], ["O", 0.6349, 0.1203, 0.708], ["Hf", 0.1871, 0.2749, 0.6022], ["Hf", 0.8196, 0.5528, 0.3597], ["O", 0.5191, 0.5335, 0.579], ["Hf", 0.5586, 0.1656, 0.5436], ["Hf", 0.602, 0.9682, 0.3364], ["Si", 0.283, 0.24, 0.7213], ["Hf", 0.295, 0.7643, 0.8221], ["N", 0.4084, 0.8123, 0.2986], ["Si", 0.3659, 0.0081, 0.4113], ["O", 0.9906, 0.1159, 0.8221], ["Si", 0.6832, 0.2135, 0.6602], ["O", 0.7718, 0.301, 0.5491], ["O", 0.2943, 0.23, 0.6608], ["O", 0.272, 0.4913, 0.3245], ["O", 0.9132, 0.4651, 0.7729], ["O", 0.61, 0.5407, 0.3704], ["Hf", 0.9837, 0.0079, 0.5299], ["O", 0.1603, 0.2411, 0.7474], ["O", 0.9746, 0.7213, 0.7333], ["O", 0.8463, 0.2587, 0.6499], ["N", 0.8114, 0.7969, 0.405], ["N", 0.6531, 0.8413, 0.719], ["N", 0.251, 0.8779, 0.7742], ["H", 0.0546, 0.9656, 0.3195], ["H", 0.4133, 0.765, 0.2674], ["H", 0.3437, 0.8469, 0.291], ["H", 0.0212, 0.1917, 0.1971], ["H", 0.3097, 0.8562, 0.9142], ["H", 0.0937, 0.5404, 0.8775], ["H", 0.8495, 0.8807, 0.9045], ["H", 0.4693, 0.0878, 0.889]]}, "structure_after_r2scan": {"lattice_angstrom": [[11.424, 0.0, 0.0], [-5.712, 9.894, 0.0], [0.0, 0.0, 27.122]], "sites_fractional": [["W", 0.0571, 0.5532, 0.0548], ["Se", 0.7239, 0.2201, 0.9928], ["Se", 0.7241, 0.2201, 0.1162], ["W", 0.224, 0.8864, 0.0552], ["Se", 0.8909, 0.5533, 0.993], ["Se", 0.8901, 0.5533, 0.1161], ["W", 0.0573, 0.0532, 0.0545], ["Se", 0.7242, 0.72, 0.9928], ["Se", 0.7241, 0.7202, 0.1159], ["W", 0.224, 0.3864, 0.0544], ["Se", 0.8906, 0.0534, 0.9929], ["Se", 0.8898, 0.0523, 0.116], ["W", 0.3906, 0.7201, 0.0546], ["Se", 0.0571, 0.3866, 0.993], ["Se", 0.0571, 0.386, 0.116], ["W", 0.3909, 0.2211, 0.0547], ["Se", 0.0587, 0.8867, 0.9932], ["Se", 0.057, 0.8869, 0.1164], ["W", 0.5575, 0.5532, 0.0544], ["Se", 0.2241, 0.2199, 0.9928], ["Se", 0.2236, 0.2199, 0.1162], ["W", 0.7236, 0.8866, 0.0544], ["Se", 0.3906, 0.5533, 0.9929], ["Se", 0.3908, 0.5532, 0.116], ["W", 0.5577, 0.0535, 0.0546], ["Se", 0.2233, 0.7194, 0.9933], ["Se", 0.2241, 0.7196, 0.1165], ["W", 0.7235, 0.3865, 0.0545], ["Se", 0.3905, 0.054, 0.9938], ["Se", 0.3913, 0.0541, 0.1163], ["W", 0.8911, 0.7203, 0.0545], ["Se", 0.5572, 0.3868, 0.9927], ["Se", 0.5576, 0.3872, 0.1163], ["W", 0.8901, 0.2195, 0.0545], ["Se", 0.557, 0.8869, 0.9928], ["Se", 0.5575, 0.8867, 0.1161], ["O", 0.4854, 0.4572, 0.453], ["O", 0.0501, 0.2166, 0.5614], ["O", 0.1105, 0.8887, 0.6636], ["Hf", 0.855, 0.5453, 0.723], ["O", 0.4327, 0.99, 0.4639], ["N", 0.5272, 0.7742, 0.6239], ["O", 0.5696, 0.3389, 0.5846], ["Hf", 0.6659, 0.5187, 0.6299], ["Hf", 0.0919, 0.6053, 0.4227], ["Hf", 0.5033, 0.0075, 0.7469], ["O", 0.3132, 0.1409, 0.8261], ["Si", 0.2355, 0.5938, 0.57], ["O", 0.9777, 0.4995, 0.3613], ["N", 0.8269, 0.5949, 0.5711], ["Si", 0.5593, 0.4949, 0.7807], ["O", 0.081, 0.2557, 0.6565], ["O", 0.3553, 0.9025, 0.8828], ["O", 0.443, 0.6464, 0.4322], ["O", 0.2743, 0.7411, 0.5954], ["O", 0.7874, 0.5566, 0.4329], ["Hf", 0.3855, 0.6897, 0.3636], ["Hf", 0.6346, 0.6701, 0.4361], ["Hf", 0.7525, 0.7771, 0.3372], ["O", 0.0246, 0.1965, 0.2278], ["N", 0.5042, 0.8527, 0.7942], ["N", 0.1455, 0.6091, 0.8454], ["Hf", 0.1889, 0.771, 0.7074], ["Hf", 0.2819, 0.0557, 0.6482], ["O", 0.4148, 0.1901, 0.4073], ["O", 0.3627, 0.0184, 0.5818], ["Hf", 0.5114, 0.4107, 0.5259], ["Si", 0.4792, 0.2292, 0.8317], ["O", 0.9191, 0.8264, 0.5076], ["Si", 0.463, 0.6053, 0.6205], ["O", 0.9419, 0.9455, 0.7095], ["N", 0.6382, 0.3412, 0.4846], ["Hf", 0.7164, 0.8302, 0.6502], ["Hf", 0.837, 0.4982, 0.4976], ["N", 0.5696, 0.9591, 0.5418], ["O", 0.2236, 0.9681, 0.4055], ["O", 0.2981, 0.7598, 0.4129], ["O", 0.4871, 0.0217, 0.3692], ["N", 0.6513, 0.845, 0.4742], ["O", 0.5247, 0.2102, 0.8864], ["Hf", 0.9636, 0.3014, 0.5185], ["Hf", 0.2978, 0.4671, 0.4698], ["O", 0.682, 0.6206, 0.5044], ["N", 0.0345, 0.2848, 0.3473], ["Hf", 0.4553, 0.8993, 0.6103], ["O", 0.5474, 0.5835, 0.666], ["O", 0.5296, 0.3914, 0.8272], ["O", 0.0782, 0.3808, 0.7929], ["O", 0.8459, 0.6893, 0.3057], ["O", 0.0308, 0.6789, 0.4791], ["N", 0.741, 0.4054, 0.6642], ["N", 0.0447, 0.0546, 0.4485], ["Si", 0.8329, 0.9767, 0.7405], ["N", 0.7752, 0.8511, 0.5698], ["O", 0.0284, 0.6012, 0.668], ["Hf", 0.1944, 0.134, 0.3982], ["N", 0.7997, 0.9038, 0.7986], ["O", 0.094, 0.0759, 0.3317], ["Si", 0.0441, 0.2351, 0.7744], ["O", 0.1068, 0.3331, 0.4737], ["N", 0.3115, 0.6313, 0.5118], ["O", 0.2689, 0.334, 0.394], ["O", 0.715, 0.3621, 0.3658], ["O", 0.9356, 0.4184, 0.4596], ["N", 0.5951, 0.8019, 0.3658], ["Hf", 0.5895, 0.376, 0.4154], ["O", 0.2, 0.5091, 0.4046], ["O", 0.0712, 0.9569, 0.8008], ["Si", 0.9591, 0.821, 0.6909], ["N", 0.7819, 0.1743, 0.3052], ["O", 0.8239, 0.0363, 0.6445], ["O", 0.2, 0.6402, 0.7547], ["O", 0.4446, 0.3927, 0.7414], ["O", 0.1672, 0.9653, 0.5048], ["N", 0.3732, 0.9384, 0.6798], ["N", 0.912, 0.1501, 0.7339], ["Hf", 0.8554, 0.2899, 0.365], ["N", 0.8507, 0.0742, 0.5075], ["Si", 0.7979, 0.7225, 0.5447], ["Si", 0.6208, 0.8033, 0.7795], ["O", 0.5273, 0.1609, 0.7893], ["O", 0.7044, 0.534, 0.7589], ["Hf", 0.829, 0.9921, 0.4358], ["N", 0.816, 0.7051, 0.6643], ["Hf", 0.9284, 0.4889, 0.6106], ["Hf", 0.9444, 0.1451, 0.2922], ["Si", 0.2292, 0.0207, 0.7865], ["Hf", 0.4466, 0.8137, 0.4768], ["N", 0.0628, 0.4837, 0.5643], ["Si", 0.9246, 0.1798, 0.6702], ["Si", 0.953, 0.9766, 0.8284], ["O", 0.3184, 0.3681, 0.5304], ["O", 0.9476, 0.929, 0.885], ["O", 0.8021, 0.9512, 0.3037], ["Si", 0.2787, 0.0634, 0.5431], ["Si", 0.7059, 0.9325, 0.5307], ["O", 0.5595, 0.6376, 0.7902], ["Hf", 0.0284, 0.8422, 0.4445], ["O", 0.4073, 0.1901, 0.5174], ["Si", 0.0838, 0.5235, 0.7923], ["O", 0.2752, 0.1072, 0.7312], ["Si", 0.1924, 0.4009, 0.362], ["O", 0.611, 0.1429, 0.6171], ["N", 0.2964, 0.514, 0.6093], ["O", 0.029, 0.7249, 0.3877], ["O", 0.7618, 0.0993, 0.3995], ["N", 0.1885, 0.0978, 0.5852], ["O", 0.6584, 0.1488, 0.7096], ["Hf", 0.2129, 0.3007, 0.6029], ["Hf", 0.8474, 0.5767, 0.3599], ["O", 0.5401, 0.5531, 0.5794], ["Hf", 0.5879, 0.1903, 0.5438], ["Hf", 0.6312, 0.9905, 0.3366], ["Si", 0.3078, 0.2665, 0.7224], ["Hf", 0.3147, 0.7891, 0.8242], ["N", 0.4357, 0.8362, 0.2998], ["Si", 0.3923, 0.0315, 0.412], ["O", 0.0139, 0.1402, 0.8227], ["Si", 0.7071, 0.2403, 0.6614], ["O", 0.7996, 0.3261, 0.5494], ["O", 0.3225, 0.258, 0.6621], ["O", 0.303, 0.5155, 0.3247], ["O", 0.9359, 0.4865, 0.7719], ["O", 0.6392, 0.5687, 0.3702], ["Hf", 0.0154, 0.035, 0.5297], ["O", 0.1841, 0.2666, 0.7479], ["O", 0.0003, 0.7474, 0.7348], ["O", 0.8702, 0.2843, 0.6506], ["N", 0.8402, 0.8225, 0.4058], ["N", 0.6714, 0.8726, 0.7208], ["N", 0.2758, 0.9031, 0.7746], ["H", 0.0922, 0.9994, 0.3158], ["H", 0.4372, 0.7881, 0.2684], ["H", 0.3726, 0.8731, 0.2932], ["H", 0.0444, 0.2508, 0.1987], ["H", 0.2929, 0.9003, 0.9071], ["H", 0.1064, 0.5694, 0.8787], ["H", 0.8686, 0.9077, 0.9042], ["H", 0.4977, 0.1165, 0.8927]]}, "definitions": "The barrier for holes is the channel's valence edge less the insulator's, and that for electrons is the insulator's conduction edge less the channel's. By our own rule, the glass's valence edge passes over one filled level for every 20 anions, which in oxides usually puts it 0.2 to 0.7 eV under the highest, and with nitrogen can put it further. Its conduction edge passes over up to as many empty levels that are spread over fewer than ten atoms.", "run_times": ["r²SCAN and HSE06 on the channel in our DFT code, 2 runs (3 to 12 atoms): 24 to 45 s each on 16 vCPUs (AMD EPYC, Intel Xeon).", "melt, quench and vibrations of the glass with PET-MAD, 6 runs (110 atoms): 1,594 to 2,235 s each on 4 vCPUs (AMD EPYC).", "r²SCAN relaxation of the glass in our DFT code, 6 runs (110 atoms): 132 to 493 s each on 16 vCPUs (AMD EPYC, Intel Xeon).", "levels of the glass in our DFT code, once with HSE06 and twice with dielectric-dependent PBE0, 6 runs (110 atoms): 408 to 631 s each on 16 vCPUs (AMD EPYC, Intel Xeon).", "melt and quench of the film with PET-MAD, 16 runs (143 atoms): 850 to 3,036 s each on 4 vCPUs (AMD EPYC, Intel Xeon).", "relaxation of the sheet on the film with PET-MAD and D3, 16 runs (179 atoms): 401 to 699 s each on 4 vCPUs (AMD EPYC).", "r²SCAN+rVV10 relaxation of the stack in our DFT code, 16 runs (179 atoms): 106 to 358 s each on 16 vCPUs (AMD EPYC, Intel Xeon)."]}